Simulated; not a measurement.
{"formula": "Sc4Rh2PdIn", "space_group": "R-3m", "property": "optical response and colour of a metal", "method": {"name": "r²SCAN", "program": "dft", "known_error": "In our tests on 21 metals, its reflectance near 633 nm missed the measured one by 4 percentage points in the median, but by 19 to 28 in copper, TiN and AuAl₂, and in an earlier test by 38 in VN."}, "notes": ["The spectrum is that of independent particles, without local fields or spin–orbit coupling. The free electrons' damping isn't calculated, but taken as 0.1 eV. The transitions between bands are smeared by 0.1 eV, and their lifetimes, which would smooth peaks and dips, are left out.", "A reflectance is a flat surface's at normal incidence, and the colour is that of its mirror reflection in daylight. They and ε are means over polarisations. The film is free-standing and has that mean ε, and the sunlight is AM1.5G. The sphere is far smaller than the wavelength, and a value for a range is a mean over photon energy. The dip is the lowest clear local minimum from 390 to 750 nm, and its place is only rough.", "The lowest plasmon is taken as the first energy at which ε₁ rises through zero with an ε₂ under 2, or under 5 if that zero is sharp. The strongest peak of energy loss can lie far higher. Over 8 eV ε₁ often grazes zero, so the plasmon can be many eV wide, and another zero could have counted. Its energy hasn't been tested against measurement."], "structure": {"cell": {"a": 4.687, "c": 23.091}, "sites": [["Sc", "6c", 0, 0, 0.1189], ["Sc", "6c", 0, 0, 0.3706], ["Rh", "6c", 0, 0, 0.2497], ["Pd", "3a", 0, 0, 0], ["In", "3b", 0, 0, 0.5]], "relaxed_in": "r²SCAN", "starting_structure": "a calculated one from the Alexandria database"}, "values": {"unscreened_plasma_energy_of_free_electrons_eV": 4.8, "least_unscreened_plasma_energy_over_polarisations_eV": 4.44, "polarisation_of_plasmon_and_onset": "across c", "lowest_plasmon_eV": 12.6, "interband_onset_eV": null, "reflectance_percent": {"450 nm": 33, "550 nm": 33, "633 nm": 39, "650 nm": 43}, "permittivity_at_633_nm": {"ε1": -1.0, "ε2": 6.7}, "dip_in_reflectance": {"wavelength_nm": 480, "reflectance_percent": 31}, "interband_ε2": {"0.5 eV": 78, "0.75 eV": 43, "1 eV": 21, "1.25 eV": 11, "1.5 eV": 8.1, "2 eV": 6.5, "3 eV": 10, "5 eV": 11}, "plasmonic_quality_−ε1/ε2_at_633_nm": 0.15, "colour_CIELAB": {"L*": 65, "a*": 5, "b*": 1, "C*": 5}, "sunlight_absorbed_by_an_opaque_piece_percent": 42, "daylight_through_a_10_nm_film_percent": 49, "width_of_hyperbolic_range_eV": 0.0, "absorption_of_a_small_sphere_in_water_um2_per_um3": {"400 to 700 nm": 20, "700 to 1350 nm": 8.6}, "mean_interband_ε2_from_800_to_2500_nm": 28}, "ground_state": {"method": "r²SCAN", "program": "dft", "energy_above_hull_meV_per_atom": 88, "magnetic_order": "none"}, "notes_on_the_results": {"notes": ["The free electrons' plasma energy is 4.80 eV (5.0 across c and 4.4 along c). The plasmon is given for light polarised across c, where the crystal conducts best. That polarisation's ε₁ first rises through zero at 2.03 eV, but with an ε₂ of 6.7 that is too damped to count as a plasmon. The lowest zero that is sharp, or has little loss, is the plasmon at 12.60 eV.", "Up to 8 eV, the mean ε₂ of the transitions between bands has a local peak of 14 at 4.4 eV. For light polarised across c, the ε₂ of the transitions between bands is already over 1 at 0.3 eV, the lowest energy that is looked at, so no onset is given. A clear window, in which it stays under 1 just above the plasmon, is looked for only where the plasmon lies under 5 eV.", "Between 0.5 and 5 eV, a small sphere of it in water absorbs with its most prominent peak at 1.87 eV, where its cross-section for each volume is 29 μm² per μm³ and ε is −2.6 + 6.7i. By 5 eV that cross-section has risen further, to 48. The sphere's plasmon needs ε₁ near −3.5 and a small ε₂.", "From 4.39 eV to 4.49 eV, ε₁ is negative for one polarisation and positive for another. But to count as hyperbolic it has to be larger in size than ε₂ in both, and no such range is 0.05 eV wide. Within that stretch it comes nearest at 4.43 eV, where ε is 0.89 + 14i across c and −0.91 + 14i along c."]}, "run_times": {"this_property": ["r²SCAN single point with independent-particle optics (8 atoms, 500 k-points, 135 bands, k·p interpolation between the k-points): 92 s on 4 vCPUs (Intel Xeon)."]}}